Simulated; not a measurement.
{"formula": "C16H16CuN2S4", "space_group": "P2_1/c", "property": "electric field gradients and quadrupole couplings", "method": {"name": "r²SCAN+rVV10", "program": "dft", "known_error": "In our tests on 74 crystals, none a known magnet or with a U, 83 quadrupole couplings lay typically 10% from the measured ones, but small ones can be far off, and in four salts with nearly degenerate d orbitals Fe's Mössbauer splittings were mostly 1.6 to 3 times too large."}, "notes": ["The gradients are for atoms at rest. Vzz is the tensor's principal value of largest size. A coupling is the size of eQVzz/h, for the isotope's tabulated quadrupole moment Q (Stone, IAEA, INDC(NDS)-0833, 2021). A site's number counts its element's sites in the structure's order.", "The gradients are those of the magnetic state, whose order, uneven filling of the orbitals or slight distortion can give a site a gradient or an asymmetry that the structure's symmetry forbids. Where it makes a site's atoms differ, the largest is given. An NQR line leaves out the hyperfine field of that order, which would split it.", "Our tests had no ²H, and no ¹⁴N in a molecule. Where water or a CH₃, NH₃ or NH₄ group turns, a measured coupling is an average, and can be far smaller.", "The remaining notes are on the crystal's structure and ground state.", "Without a U, the gap in r²SCAN+rVV10 of a compound with moments on an open d shell can be several times too narrow.", "r²SCAN+rVV10 can choose the wrong magnetic order, or give one to a crystal that really has none."], "caution": "The crystal's structure or ground state is in some doubt; see the notes after the results.", "values": {"sites": {"N": {"Vzz_1e21_V_per_m2": -7.74, "asymmetry": 0.05, "isotope": "14N", "quadrupole_coupling_size_MHz": 3.83, "highest_NQR_line_MHz": 2.91}, "H1": {"Vzz_1e21_V_per_m2": 2.85, "asymmetry": 0.06, "isotope": "2H", "quadrupole_coupling_size_MHz": 0.197, "highest_NQR_line_MHz": 0.151}, "H2": {"Vzz_1e21_V_per_m2": 2.89, "asymmetry": 0.05, "isotope": "2H", "quadrupole_coupling_size_MHz": 0.2, "highest_NQR_line_MHz": 0.152}, "H3": {"Vzz_1e21_V_per_m2": 2.83, "asymmetry": 0.04, "isotope": "2H", "quadrupole_coupling_size_MHz": 0.195, "highest_NQR_line_MHz": 0.149}, "H4": {"Vzz_1e21_V_per_m2": 2.85, "asymmetry": 0.06, "isotope": "2H", "quadrupole_coupling_size_MHz": 0.197, "highest_NQR_line_MHz": 0.151}, "H5": {"Vzz_1e21_V_per_m2": 2.68, "asymmetry": 0.07, "isotope": "2H", "quadrupole_coupling_size_MHz": 0.185, "highest_NQR_line_MHz": 0.142}, "H6": {"Vzz_1e21_V_per_m2": 2.74, "asymmetry": 0.08, "isotope": "2H", "quadrupole_coupling_size_MHz": 0.189, "highest_NQR_line_MHz": 0.146}, "H7": {"Vzz_1e21_V_per_m2": 2.83, "asymmetry": 0.06, "isotope": "2H", "quadrupole_coupling_size_MHz": 0.195, "highest_NQR_line_MHz": 0.149}, "H8": {"Vzz_1e21_V_per_m2": 2.72, "asymmetry": 0.07, "isotope": "2H", "quadrupole_coupling_size_MHz": 0.188, "highest_NQR_line_MHz": 0.145}, "Cu": {"Vzz_1e21_V_per_m2": 1.61, "asymmetry": 0.09, "Vzz_axis": "towards a neighbouring S", "isotope": "63Cu", "quadrupole_coupling_size_MHz": 8.59, "highest_NQR_line_MHz": 4.3}, "C1": {"Vzz_1e21_V_per_m2": 3.12, "asymmetry": 0.06}, "C2": {"Vzz_1e21_V_per_m2": 3.15, "asymmetry": 0.05}, "C3": {"Vzz_1e21_V_per_m2": 3.09, "asymmetry": 0.06}, "C4": {"Vzz_1e21_V_per_m2": 2.93, "asymmetry": 0.17}, "C5": {"Vzz_1e21_V_per_m2": 2.52, "asymmetry": 0.3}, "C6": {"Vzz_1e21_V_per_m2": 2.79, "asymmetry": 0.17}, "C7": {"Vzz_1e21_V_per_m2": -2.96, "asymmetry": 0.35}, "C8": {"Vzz_1e21_V_per_m2": 3.73, "asymmetry": 0.13}, "S1": {"Vzz_1e21_V_per_m2": 18.4, "asymmetry": 0.18, "isotope": "33S", "quadrupole_coupling_size_MHz": 30.9, "highest_NQR_line_MHz": 15.5}, "S2": {"Vzz_1e21_V_per_m2": 18.2, "asymmetry": 0.15, "isotope": "33S", "quadrupole_coupling_size_MHz": 30.6, "highest_NQR_line_MHz": 15.4}}}, "structure": {"cell": {"a": 7.22, "b": 6.594, "c": 18.596, "beta": 101.16}, "sites": [["N", "4e", 0.4917, 0.2265, 0.1156], ["H", "4e", 0.031, 0.25, 0.7093], ["H", "4e", 0.0715, 0.2155, 0.3447], ["H", "4e", 0.2104, -0.013, 0.657], ["H", "4e", 0.2987, 0.0648, 0.9261], ["H", "4e", 0.315, 0.5755, 0.9176], ["H", "4e", 0.3995, 0.499, 0.8381], ["H", "4e", 0.4346, 0.737, 0.2388], ["H", "4e", 0.4519, 0.5226, 0.0741], ["Cu", "2a", 0, 0, 0], ["C", "4e", 0.1283, 0.1519, 0.7453], ["C", "4e", 0.1516, 0.1724, 0.8211], ["C", "4e", 0.23, 0.0046, 0.7159], ["C", "4e", 0.2778, 0.0486, 0.8671], ["C", "4e", 0.3276, 0.157, 0.0787], ["C", "4e", 0.3561, 0.6209, 0.2615], ["C", "4e", 0.3803, 0.5956, 0.337], ["C", "4e", 0.4391, 0.5683, 0.8921], ["S", "4e", 0.1609, 0.1939, 0.5247], ["S", "4e", 0.2629, 0.5932, 0.5818]], "relaxed_in": "r²SCAN+rVV10", "starting_structure": "a measured one from the Crystallography Open Database"}, "ground_state": {"method": "r²SCAN+rVV10", "program": "dft", "energy_above_hull_meV_per_atom": 183, "magnetic_order": "ferromagnetic", "kind_of_order_is_decided_in_this_method": false}, "notes_on_the_results": {"notes": ["Among the atoms of Cu, Vzz lies along 2 different directions.", "By Löwdin's projections, Cu's d orbitals hold 9.57 electrons, and dxy + dx²−y² − (dxz + dyz)/2 − dz² is +0.16, with z along the axis of Vzz. These counts move charge from anions to cations, so they compare only between sites with like neighbours, and to about 0.03 electron. A positive imbalance makes Vzz more positive, but uneven p orbitals, which aren't counted, often outweigh it.", "The remaining notes are on the crystal's structure and ground state.", "Its volume ends 5% smaller than in the measured structure from which it began. The calculation leaves out thermal and zero-point expansion.", "The magnetic order is undecided, since the lowest states are too close to rank with confidence.", "The gap depends on the order: in r²SCAN+rVV10 and on the same k-points, another state, with opposed spins and no net moment, has a gap that is 0.09 eV wider."]}, "run_times": {"this_property": ["r²SCAN+rVV10 single point with electric field gradients (78 atoms, 50 k-points, spin-polarised): 2.6 min on 16 vCPUs (Intel Xeon).", "r²SCAN+rVV10 single point (78 atoms, 50 k-points, spin-polarised): 4.1 min on 16 vCPUs (Intel Xeon).", "Together these used 1.8 vCPU-hours."]}}